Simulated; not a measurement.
{"material": "GaN with Zn on 16.7% of the cation sites and Sn on 16.7% of the cation sites, stress-free", "series": ["GaN with 8 Zn on cation sites and 8 X on cation sites, in a cell of 48 formula units, stress-free: the element X changes", "GaN with 8 X on cation sites and 8 Sn on cation sites, in a cell of 48 formula units, stress-free: the element X changes", "GaN with n Zn on cation sites and n Sn on cation sites, in a cell of 48 formula units, stress-free: the number n changes"], "method": "Plane-wave PAW DFT in our DFT code, with static nuclei, in a neutral periodic cell of 48 formula units, Ga32Zn8Sn8N48. Structures were searched with the learned potential PET-MAD, which also proposed the steps, and relaxed on r²SCAN+rVV10's forces at the k-point (¼, ¼, ¼). Values in r²SCAN, PBEsol and LDA are each relaxed again in that functional, on its own lattice, and HSE06's are single points on the r²SCAN+rVV10 structures. Energies, gaps and charges are taken on four k-points that include Γ, after a search for lower electronic states, which also tries spin in the main method, and in the others if the gap is narrow. A gap is between the last filled and the first empty level there, a defect's included. The smooth cutoff is centred at 570 eV, or 510 eV in HSE06. The cell's size and c/a are free, and it keeps its hexagonal shape. The cations are in one fixed quasi-random arrangement. Coordinations are Hoppe's effective ones, with their weighted bond lengths. The dopants' and vacancies' sites aren't searched again in the reversed state, so it can differ in energy. Uniform reversal is a climbing elastic band on which the columns of atoms along c are held in step. The atoms are otherwise free. A barrier is its top over the starting state. That top wasn't tested for a second unstable direction, so a lower way may lie beside it. The polarisation is half the charge that a reversal moves along c, by Berry phases. Those phases, and the images' and the reversed state's energies, are at (¼, ¼, ¼). The steepest slope is the field along c at which the band's own path would run downhill throughout. Nothing is relaxed in a field, so it only estimates the intrinsic coercive field. Real films switch by nuclei and moving walls, at lower fields. The free path holds no atoms, and its barrier depends on the cell's size. It was searched with PET-MAD, on which its way between the saddles rests. The other methods have only the saddle that is highest in the main one.", "known_errors": ["The checks against measurements give mean differences, for r²SCAN+rVV10 unless another method is named. Our marks were set beforehand. A value's is in brackets, and changes between compositions or stresses have to be within 50% of their size, with 80% going the right way.", "The polarisation, against the remanent one of AlScN, AlBN, AlYN, AlGdN, GaScN and ZnMgO films: 7% off on 15 values (mark 10%); the changes are 37% off; 6 of 6 go the right way. This met our marks.", "The steepest slope of a uniform reversal's energy against its polarisation, in stress-free cells, against alloy films' coercive fields: 4.0 times as large on 9 values (mark 50%). This missed our marks. In clamped AlScN it's 6 times. Films switch by nuclei and moving walls.", "That slope's relative changes, against those of coercive fields: the changes are 39% off; 12 of 14 go the right way. This met our marks.", "Barriers have no measured values. Other dopants weren't checked, nor the effects of vacancies.", "VASP's r²SCAN+rVV10 differs by 1% on 6 barriers (of 228 meV per formula unit on average).", "In undoped crystals, on 24 barriers (of 409 meV per formula unit on average), the differences from the RPA are 3% for r²SCAN+rVV10, 4% for r²SCAN, 8% for PBEsol, 4% for LDA and 2% for HSE06.", "The free path is searched twice, the second time harder, and the lower sound one is kept. ", "Our DFT code warns that the Berry phases' mesh is coarse, but 2×2×4 k-points changed 7 polarisations by 0.2% at most.", "Another quasi-random arrangement of the dopants changed 12 uniform barriers by 4% on average, and 19 meV per formula unit at most."], "starting_state": {"r²SCAN+rVV10": {"a_A": 3.243, "c_A": 5.27, "c_over_a": 1.625, "mean_u": 0.3772, "least_and_most_buckling_of_a_column_A": [0.55, 0.71], "volume_per_cation_site_A3": 23.99, "by_element": {"Ga": {"coordination": 3.9, "bond_A": 1.951, "bader_charge_e": 1.66}, "Zn": {"coordination": 3.9, "bond_A": 2.027, "bader_charge_e": 1.11}, "Sn": {"coordination": 4.0, "bond_A": 2.052, "bader_charge_e": 2.03}, "N": {"coordination": 3.9, "bond_A": 1.978, "bader_charge_e": -1.63}}}, "gap_eV": {"r²SCAN+rVV10": 0.71, "HSE06": 1.59}}, "uniform_reversal": {"by the layered hexagonal structure": {"motion": "Each buckled layer flattens, and buckles the other way.", "barrier_meV_per_formula_unit": {"r²SCAN+rVV10": 388.4, "r²SCAN": 393.9, "PBEsol": 372.0, "LDA": 387.3, "HSE06": 392.5}, "polarisation_uC_per_cm2": {"r²SCAN+rVV10": 128.5, "r²SCAN": 127.8, "PBEsol": 128.3, "LDA": 131.0}, "steepest_slope_as_a_field_there_and_back_MV_per_cm": {"r²SCAN+rVV10": [32.4, 32.1], "r²SCAN": [31.9, 31.8], "PBEsol": [31.2, 30.8], "LDA": [32.7, 32.3]}, "reversed_state's_energy_meV_per_formula_unit": {"r²SCAN+rVV10": -2.9, "r²SCAN": -2.7, "PBEsol": -2.5, "LDA": -2.9}, "r²SCAN+rVV10": {"anions'_mean_travel_against_the_cations_A": 1.295, "effective_charge_of_an_anion_over_that_travel_e": -2.97, "images": {"charge_switched_uC_per_cm2": [0.0, 7.1, 18.8, 37.6, 63.8, 94.4, 127.1, 161.2, 192.8, 219.4, 238.2, 249.8, 257.0], "energy_meV_per_formula_unit": [0.0, 20.9, 77.0, 163.4, 269.1, 356.4, 389.5, 354.0, 263.3, 158.0, 73.5, 18.1, -2.9], "largest_force_left_eV_per_A": 0.07}}, "top": {"r²SCAN+rVV10": {"a_A": 3.37, "c_A": 4.785, "c_over_a": 1.42, "mean_u": 0.4993, "least_and_most_buckling_of_a_column_A": [0.0, 0.01], "volume_per_cation_site_A3": 23.54, "by_element": {"Ga": {"coordination": 3.5, "bond_A": 1.946, "bader_charge_e": 1.69}, "Zn": {"coordination": 3.3, "bond_A": 2.001, "bader_charge_e": 1.13}, "Sn": {"coordination": 4.4, "bond_A": 2.086, "bader_charge_e": 2.13}, "N": {"coordination": 3.6, "bond_A": 1.976, "bader_charge_e": -1.67}}}, "gap_eV": {"r²SCAN+rVV10": 0.68, "HSE06": 1.56}}}}, "lowest_free_path_found": {"search": "PET-MAD relaxed 10 paths, towards 1 reversed state. The one that was kept, by its r²SCAN+rVV10 top, began as the route by the layered hexagonal structure, taken by single columns. It has 18 high summits in PET-MAD, of which r²SCAN+rVV10 refined 1.", "barrier_meV_per_formula_unit": {"r²SCAN+rVV10": 99.4, "r²SCAN": 93.2, "PBEsol": 93.8, "LDA": 100.9, "HSE06": 89.3}, "r²SCAN+rVV10": {"barrier_eV_per_cell": 4.77, "barrier_over_the_lowest_uniform_one": 0.26, "columns_at_the_top": {"under a fifth of the way": 7, "on their way": 1, "over four fifths of the way": 16}}, "top": {"r²SCAN+rVV10": {"a_A": 3.255, "c_A": 5.353, "c_over_a": 1.644, "mean_u": 0.5459, "least_and_most_buckling_of_a_column_A": [-0.74, 0.75], "volume_per_cation_site_A3": 24.56, "by_element": {"Ga": {"coordination": 3.9, "bond_A": 1.945, "bader_charge_e": 1.66}, "Zn": {"coordination": 3.8, "bond_A": 2.028, "bader_charge_e": 1.12}, "Sn": {"coordination": 4.0, "bond_A": 2.049, "bader_charge_e": 2.05}, "N": {"coordination": 3.9, "bond_A": 1.974, "bader_charge_e": -1.64}}}, "gap_eV": {"r²SCAN+rVV10": 0.63, "HSE06": 1.48}}}, "changes": {"from": "GaN, stress-free", "the barrier to uniform reversal by the layered hexagonal structure, in meV per formula unit": {"r²SCAN+rVV10": -101.8, "r²SCAN": -101.5, "PBEsol": -96.1, "LDA": -99.7, "HSE06": -97.2, "methods_agree_on_the_sign": "yes"}, "the barrier on the lowest free path found, in meV per formula unit": {"r²SCAN+rVV10": -26.8, "r²SCAN": -26.8, "PBEsol": -24.7, "LDA": -25.7, "HSE06": -27.1, "methods_agree_on_the_sign": "yes"}, "the polarisation that reverses by the layered hexagonal structure, in μC/cm²": {"r²SCAN+rVV10": -5.7, "r²SCAN": -5.7, "PBEsol": -5.4, "LDA": -5.6, "methods_agree_on_the_sign": "yes"}}, "r²SCAN+rVV10_structure_at_the_top_by_the_layered_hexagonal_structure": {"cell_A": [[10.111, 0.0, 0.0], [0.0, 11.675, 0.0], [0.0, 0.0, 9.571]], "fractional_positions": {"Ga": "0.9977 0.0060 0.9690; 0.1670 0.2451 0.9685; 0.0016 0.1638 0.2248; 0.9915 0.0011 0.4701; 0.1658 0.2448 0.4706; 0.0013 0.1669 0.7145; 0.1653 0.4095 0.7158; 0.9962 0.6717 0.2164; 0.1680 0.9288 0.2208; 0.9980 0.4981 0.4711; 0.9912 0.6669 0.7210; 0.1664 0.9303 0.7181; 0.3311 0.1646 0.2257; 0.5009 0.4094 0.2230; 0.5015 0.2450 0.4777; 0.3356 0.4970 0.9602; 0.5046 0.7520 0.9460; 0.4984 0.9258 0.2141; 0.5080 0.7567 0.4915; 0.5011 0.9213 0.7238; 0.8337 0.2430 0.9606; 0.6653 0.1602 0.2215; 0.6682 0.9963 0.4740; 0.8310 0.2439 0.4794; 0.6675 0.1618 0.7193; 0.8328 0.4134 0.7161; 0.6623 0.5005 0.9517; 0.8326 0.9227 0.2034; 0.6677 0.5010 0.4872; 0.8305 0.7567 0.4758; 0.6731 0.6688 0.7227; 0.8326 0.9204 0.7361", "Zn": "0.1674 0.4088 0.2215; 0.3379 0.0021 0.9618; 0.3404 0.0058 0.4772; 0.3314 0.1624 0.7149; 0.5018 0.4126 0.7178; 0.3370 0.6647 0.7196; 0.6647 0.9957 0.9665; 0.8282 0.7568 0.9630", "Sn": "0.0022 0.4957 0.9670; 0.1670 0.7583 0.9565; 0.1628 0.7572 0.4808; 0.4984 0.2475 0.9625; 0.3367 0.6679 0.2178; 0.3348 0.4933 0.4783; 0.8307 0.4104 0.2242; 0.6691 0.6708 0.2154", "N": "0.9986 0.0023 0.2142; 0.1606 0.2450 0.2253; 0.9970 0.1650 0.4758; 0.1535 0.4130 0.4849; 0.9976 0.0023 0.7242; 0.1630 0.2479 0.7129; 0.9995 0.1712 0.9628; 0.1775 0.4114 0.9516; 0.0017 0.5070 0.2042; 0.1590 0.7560 0.2194; 0.9935 0.6599 0.4746; 0.1585 0.9269 0.4646; 0.9953 0.4989 0.7333; 0.1600 0.7540 0.7179; 0.9958 0.6690 0.9619; 0.1622 0.9268 0.9734; 0.3349 0.9990 0.2247; 0.5050 0.2471 0.2057; 0.3360 0.1780 0.4470; 0.5130 0.4098 0.4583; 0.3332 0.9957 0.7132; 0.5054 0.2451 0.7330; 0.3249 0.1675 0.9931; 0.4989 0.4252 0.9813; 0.3365 0.4931 0.2356; 0.5020 0.7630 0.2167; 0.3408 0.6728 0.4531; 0.5061 0.9143 0.4821; 0.3291 0.4969 0.7028; 0.5078 0.7469 0.7210; 0.3377 0.6616 0.9843; 0.5003 0.9107 0.9546; 0.6661 0.9983 0.2347; 0.8334 0.2383 0.2268; 0.6653 0.1661 0.4708; 0.8339 0.4160 0.4608; 0.6710 0.0000 0.7050; 0.8326 0.2513 0.7124; 0.6749 0.1642 0.9693; 0.8233 0.4097 0.9790; 0.6598 0.4976 0.2202; 0.8414 0.7578 0.2361; 0.6663 0.6647 0.4591; 0.8346 0.9179 0.4672; 0.6749 0.5035 0.7183; 0.8321 0.7535 0.7024; 0.6646 0.6628 0.9775; 0.8385 0.9208 0.9709"}}, "run_times": ["one route's r²SCAN+rVV10 relaxations and elastic bands in our DFT code, with starts and steps from PET-MAD (96 atoms): 909 s on 8 vCPUs (AMD EPYC 9755).", "a search for paths with PET-MAD, and its r²SCAN+rVV10 saddles in our DFT code, 2 runs (96 atoms): 2,557 to 4,282 s each on 16 vCPUs (AMD EPYC 9755, Intel Xeon 6975P-C).", "r²SCAN+rVV10 single points in our DFT code, with a search for lower electronic states and Bader charges (96 atoms): 937 s on 8 vCPUs (AMD EPYC 9755).", "the phases, bands and saddle relaxed again in r²SCAN, in our DFT code, with steps from PET-MAD (96 atoms): 889 s on 8 vCPUs (AMD EPYC 9755).", "r²SCAN single points in our DFT code, with a search for lower electronic states (96 atoms): 767 s on 8 vCPUs (AMD EPYC 9755).", "the phases, bands and saddle relaxed again in PBEsol, in our DFT code, with steps from PET-MAD (96 atoms): 483 s on 8 vCPUs (AMD EPYC 9755).", "PBEsol single points in our DFT code, with a search for lower electronic states (96 atoms): 621 s on 8 vCPUs (AMD EPYC 9755).", "the phases, bands and saddle relaxed again in LDA, in our DFT code, with steps from PET-MAD (96 atoms): 443 s on 8 vCPUs (AMD EPYC 9755).", "LDA single points in our DFT code, with a search for lower electronic states (96 atoms): 563 s on 8 vCPUs (AMD EPYC 9755).", "HSE06 single points in our DFT code, with a search for lower electronic states (96 atoms): 148 s on one H100.", "r²SCAN+rVV10 single points in our DFT code, with a search for lower electronic states and Berry phases (96 atoms): 215 s on 8 vCPUs (AMD EPYC 9755).", "r²SCAN single points in our DFT code, with a search for lower electronic states and Berry phases (96 atoms): 316 s on 8 vCPUs (AMD EPYC 9755).", "PBEsol single points in our DFT code, with a search for lower electronic states and Berry phases (96 atoms): 182 s on 8 vCPUs (AMD EPYC 9755).", "LDA single points in our DFT code, with a search for lower electronic states and Berry phases (96 atoms): 153 s on 8 vCPUs (AMD EPYC 9755)."]}